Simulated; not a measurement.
{"formula": "LaNdH2I4", "space_group": "P-6m2", "property": "refractive index and optical absorption", "method": {"name": "r²SCAN+rVV10 by independent particles, moved to HSE06's gap, without excitons, local fields, phonons or spin–orbit coupling", "program": "our DFT code", "known_error": "We have no test with 4f electrons held in the core, and in our tests on 54 other crystals with direct gaps over 1.2 eV, it missed the refractive index measured below the gap by 3% on average."}, "notes": ["The onsets share the error of HSE06's gap. In our tests on six semiconductors with 4f electrons in the core, HSE06's gap was narrower than the measured one, mostly an edge of absorption, by 0.35 eV on average and by up to 0.6.", "The remaining notes are on the crystal's structure and ground state.", "Nd is calculated as trivalent, with its 4f electrons held in the core, so their moment and levels are left out. Its PAW file is pslibrary's, regenerated with an added f projector that was set by agreement with VASP.", "The gap in r²SCAN+rVV10 is usually too narrow, but the 4f levels that are left out, above all Pr's and Tb's, can really lie inside a wide gap, and make the real one narrower still.", "With spin–orbit coupling a gap in r²SCAN+rVV10 is usually too narrow, so it needn't be nearer the real one than the gap without.", "The ground state's values with spin–orbit coupling are our DFT code's without it, plus the changes that VASP finds in r²SCAN, since our DFT code can't add it with our PAW files that hold 4f electrons in the core."], "caution": "Some of these results are doubtful; see the notes after them.", "structure": {"cell": {"a": 4.164, "c": 15.546}, "sites": [["La", "1a", 0, 0, 0], ["Nd", "1b", 0, 0, 0.5], ["H", "1c", "1/3", "2/3", 0], ["H", "1f", "2/3", "1/3", 0.5], ["I", "2h", "1/3", "2/3", 0.3621], ["I", "2i", "2/3", "1/3", 0.1416]], "relaxed_in": "r²SCAN+rVV10", "starting_structure": "a calculated one from the Open Quantum Materials Database"}, "values": {"refractive_index_at_long_wavelengths": 2.25, "electronic_permittivity": 5.04, "refractive_index_at_589_nm": 2.34, "refractive_index_at_589_nm_by_polarisation": {"across c": 2.35, "along c": 2.32}, "birefringence_at_long_wavelengths": 0.017, "birefringence_at_589_nm": 0.026, "abbe_number": 18, "onset_of_direct_absorption_at_1_per_μm_eV": 4.05, "onset_above_band_gap_eV": 0.28, "onset_of_direct_absorption_at_10_per_μm_eV": 4.29, "direct_absorption_at_589_nm_per_μm": 0, "efficiency_of_an_ideal_solar_cell_0.5_μm_thick_by_direct_absorption_percent": 0.1}, "ground_state": {"method": "r²SCAN+rVV10", "program": "our DFT code", "energy_above_hull_meV_per_atom": 3, "magnetic_order_without_4f_moments": "none"}, "notes_on_the_results": {"notes": ["Every transition is moved up by 0.67 eV, which makes the least direct gap 3.85 eV, as in HSE06. The band gap in HSE06 is 3.76 eV, and without phonons nothing is absorbed between the two.", "The transition across r²SCAN+rVV10's least direct gap, at Γ, is forbidden or nearly so: its Kane energy 2|p|²/m is under 0.01 eV. The first transition at that point whose mean Kane energy is 1 eV or more lies 0.49 eV higher.", "Some polarisation reaches 1 per μm at 3.87 eV, and at 4.06 eV all of them do, a spread of 0.19 eV. By axis, it is first reached at 4.06 eV across c and 3.87 eV along c. In between, the strongest absorption falls back to 1.1 per μm, at 3.95 eV.", "Up to 11 eV, the mean ε₂, smoothed by 0.1 eV, has peaks of 10 at 6.6 eV and 4.6 at 9.5 eV.", "Local fields would lower the index and the absorption most for light polarised perpendicular to its layers. In our tests on four layered semiconductors, that index less the one within the layers was 0.2 to 0.6 too high, so a large birefringence may be half the real one, and a small one many times too small or of the wrong sign. If p, d or f levels of I form a band edge, spin–orbit coupling mixes them, which can brighten a weak or forbidden transition, though not one that parity forbids, and can shrink the spread between polarisations. The 4f electrons of Nd are held in the core, so every transition from or to them is missing, and the real crystal can absorb light below these onsets. r²SCAN+rVV10 misplaces the f levels of La, so the transitions from or to them are unreliable.", "Spin–orbit coupling, which is left out, narrows the least direct gap by an estimated 0.13 eV, and may move the onsets by as much.", "The remaining notes are on the crystal's structure and ground state.", "The ground state's band edges weren't searched for again with spin–orbit coupling, so its gap with that may be too wide."]}, "run_times": {"this_property": ["Our DFT code, HSE06 single point with band energies (8 atoms, 50 k-points, bands at 6 k-points): 2.5 min on 16 vCPUs (Intel Xeon).", "Our DFT code, r²SCAN+rVV10 single point with independent-particle optics (8 atoms, 98 k-points, 105 bands, k·p interpolation between the k-points): 1.7 min on 4 vCPUs (Intel Xeon).", "Our DFT code, r²SCAN+rVV10 single point with independent-particle optics (8 atoms, 98 k-points, 1 k-point for the optics, 35 empty bands): 65 s on 4 vCPUs (Intel Xeon).", "Together these used 51 vCPU-minutes."]}}